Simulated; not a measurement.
{"formula": "Ba3SrN2F2", "space_group": "Cm", "property": "infrared spectrum", "method": {"name": "r²SCAN, from the harmonic vibrations at Γ and the Born charges", "program": "dft", "known_error": "In our tests of r²SCAN on 200 measured infrared and Raman lines of 41 crystals, half of the frequencies were within 1.6% and nine in ten within 7%, soft ones worst, but no intensity was compared with a measurement."}, "notes": ["By symmetry, the optical modes are 14A′ + 7A″, seen in both Raman and infrared spectra.", "Only a few kinds of bond are examined in naming a mode's motion, so it may also stretch others.", "The lines are at their harmonic, transverse frequencies. Stability away from Γ wasn't calculated. Intensities are areas, averaged over directions and for a mole of the formula as it's written. A relative one has the largest as 100. Brackets give the direction of the field that is absorbed. Only the main shares of the kinetic energy are given.", "The remaining notes are on the crystal's structure and ground state.", "The gap in r²SCAN is typically 20 to 30% too narrow, by our tests."], "caution": "Some of these results are doubtful; see the notes after them.", "structure": {"cell": {"a": 13.252, "b": 3.918, "c": 6.832, "beta": 99.78}, "sites": [["Ba", "2a", 0, 0, 0], ["Ba", "2a", 0.2276, 0, 0.7363], ["Ba", "2a", 0.4973, 0, 0.4917], ["Sr", "2a", 0.7211, 0, 0.2358], ["N", "2a", 0.1115, 0, 0.3585], ["N", "2a", 0.6103, 0, 0.8665], ["F", "2a", 0.3428, 0, 0.1334], ["F", "2a", 0.8486, 0, 0.5698]], "relaxed_in": "r²SCAN", "starting_structure": "a calculated one, made by putting other elements into a structure from the Materials Project or the Crystallography Open Database and relaxing it with the learned potential PET-OMat"}, "values": {"infrared_active_lines": 21, "strongest_line_cm-1": 206, "its_intensity_km_per_mol": 1015, "total_intensity_km_per_mol": 6364, "highest_polar_longitudinal_frequency_cm-1": 451, "lines": [{"frequency_cm-1": 62, "symmetry": "A″ (∥ b)", "relative_intensity": 0, "raman_active": true, "kinetic_energy": "Ba 98%"}, {"frequency_cm-1": 68, "symmetry": "A′ (⊥ b)", "relative_intensity": 3, "raman_active": true, "kinetic_energy": "Ba 79%"}, {"frequency_cm-1": 71, "symmetry": "A″ (∥ b)", "relative_intensity": 10, "raman_active": true, "kinetic_energy": "Ba 91%"}, {"frequency_cm-1": 76, "symmetry": "A″ (∥ b)", "relative_intensity": 62, "raman_active": true, "kinetic_energy": "F 41%, Ba 27%, Sr 23%"}, {"frequency_cm-1": 92, "symmetry": "A′ (⊥ b)", "relative_intensity": 56, "raman_active": true, "kinetic_energy": "Ba 60%, F 29%"}, {"frequency_cm-1": 100, "symmetry": "A′ (⊥ b)", "relative_intensity": 6, "raman_active": true, "kinetic_energy": "Ba 69%, Sr 22%"}, {"frequency_cm-1": 101, "symmetry": "A″ (∥ b)", "relative_intensity": 31, "raman_active": true, "kinetic_energy": "Sr 57%, F 31%", "motion": "stretches Sr–F"}, {"frequency_cm-1": 104, "symmetry": "A′ (⊥ b)", "relative_intensity": 57, "raman_active": true, "kinetic_energy": "Ba 60%, F 29%"}, {"frequency_cm-1": 130, "symmetry": "A′ (⊥ b)", "relative_intensity": 21, "raman_active": true, "kinetic_energy": "Ba 67%, F 25%"}, {"frequency_cm-1": 143, "symmetry": "A′ (⊥ b)", "relative_intensity": 40, "raman_active": true, "kinetic_energy": "F 44%, Ba 43%"}, {"frequency_cm-1": 143, "symmetry": "A″ (∥ b)", "relative_intensity": 43, "raman_active": true, "kinetic_energy": "F 88%"}, {"frequency_cm-1": 150, "symmetry": "A′ (⊥ b)", "relative_intensity": 21, "raman_active": true, "kinetic_energy": "Sr 50%, F 19%, Ba 17%"}, {"frequency_cm-1": 169, "symmetry": "A′ (⊥ b)", "relative_intensity": 2, "raman_active": true, "kinetic_energy": "F 83%"}, {"frequency_cm-1": 173, "symmetry": "A′ (⊥ b)", "relative_intensity": 7, "raman_active": true, "kinetic_energy": "Sr 43%, Ba 36%, F 18%"}, {"frequency_cm-1": 179, "symmetry": "A′ (⊥ b)", "relative_intensity": 12, "raman_active": true, "kinetic_energy": "F 80%"}, {"frequency_cm-1": 191, "symmetry": "A″ (∥ b)", "relative_intensity": 8, "raman_active": true, "kinetic_energy": "N 98%", "motion": "stretches Ba–N"}, {"frequency_cm-1": 204, "symmetry": "A″ (∥ b)", "relative_intensity": 96, "raman_active": true, "kinetic_energy": "N 75%, F 24%", "motion": "stretches Ba–N"}, {"frequency_cm-1": 206, "symmetry": "A′ (⊥ b)", "relative_intensity": 100, "raman_active": true, "kinetic_energy": "N 72%, F 23%", "motion": "stretches Ba–N"}, {"frequency_cm-1": 226, "symmetry": "A′ (⊥ b)", "relative_intensity": 11, "raman_active": true, "kinetic_energy": "N 71%, F 16%", "motion": "stretches Ba–N"}, {"frequency_cm-1": 390, "symmetry": "A′ (⊥ b)", "relative_intensity": 4, "raman_active": true, "kinetic_energy": "N 95%", "motion": "stretches Ba–N"}, {"frequency_cm-1": 408, "symmetry": "A′ (⊥ b)", "relative_intensity": 34, "raman_active": true, "kinetic_energy": "N 93%", "motion": "stretches Ba–N"}]}, "ground_state": {"method": "r²SCAN", "program": "dft", "energy_above_hull_meV_per_atom": 3, "magnetic_order": "none"}, "notes_on_the_results": {"notes": ["The second strongest line, at 204 cm⁻¹, is 96% as strong as the strongest, so a small error could make them change places.", "The Born charges, as means over directions and each element's atoms, are 2.57 for Ba, 2.31 for Sr, −3.27 for N and −1.74 for F. A line's dipole needn't follow from the mean Born charges, since their principal values run from 1.90 to 2.95 for Ba and from −4.11 to −2.05 for N."]}, "run_times": {"this_property": ["r²SCAN DFPT Γ-point phonons, permittivity and Born charges with their ground state (8 atoms, 128 k-points, further k-points of its own for the field's response): 31 s on 16 vCPUs (AMD EPYC).", "r²SCAN DFPT Γ-point phonons with their ground state (8 atoms, 600 k-points): 75 s on 16 vCPUs (AMD EPYC).", "Together these used 28 vCPU-minutes."]}}